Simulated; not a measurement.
{"formula": "CaNi4Zn", "space_group": "P-6m2", "property": "plasma frequency and Fermi velocity", "method": {"name": "r²SCAN", "program": "The DFT code and BoltzTraP2 26.3.1", "known_error": "In our tests on 28 metals, its plasma frequencies missed the measured ones by 13% in the median and were mostly too high, most of all in the magnets Fe and FeSn, at 1.7 and 2.6 times the measured."}, "notes": ["BoltzTraP2 interpolated the bands from 520 irreducible k-points. The sums over the Fermi surface are at 300 K, without spin–orbit coupling. The plasma frequency is Drude's, unscreened. All electrons are taken to have one mean free path λ, which isn't calculated. Correlations that make electrons heavier are left out.", "These are the figures of the magnetic order that is given, and can change much with that order."], "caution": "The crystal's structure or ground state is in some doubt; see the notes after the results.", "values": {"plasma_frequency_eV": 3.34, "rms_fermi_velocity_1e5_m_per_s": 2.37, "resistivity_times_mean_free_path_1e-16_ohm_m2": 14.0, "lowest_plasma_frequency_eV": 3.04, "highest_plasma_frequency_eV": 3.88, "resistivity_times_mean_free_path_along_best_axis_1e-16_ohm_m2": 10.5, "resistivity_times_mean_free_path_along_worst_axis_1e-16_ohm_m2": 16.7, "spin_polarisation_of_current_percent": 42}, "structure": {"cell": {"a": 4.966, "c": 3.898}, "sites": [["Ca", "1a", 0, 0, 0], ["Ni", "1c", "1/3", "2/3", 0], ["Ni", "3k", 0.498, 0.502, 0.5], ["Zn", "1e", "2/3", "1/3", 0]], "relaxed_in": "r²SCAN", "starting_structure": "a calculated one, made by putting other elements into a structure from the Materials Project or the Crystallography Open Database and relaxing it with the learned potential PET-OMat"}, "ground_state": {"method": "r²SCAN", "program": "dft", "energy_above_hull_meV_per_atom": 0, "magnetic_order": "ferromagnetic"}, "notes_on_the_results": {"notes": ["The plasma frequency is 3.04 eV in the ab plane and 3.88 along c, with a root mean square of 3.34.", "The resistivity times λ is 16.7 × 10⁻¹⁶ Ω m² in the ab plane and 10.5 along c, with a harmonic mean of 14.0.", "The mean plasma frequency is 2.82 eV for the majority spin and 1.79 eV for the minority spin, which add in squares. In these sums the two spins have 0.19 and 0.87 states per eV and atom, with root-mean-square velocities of 4.74 and 1.40 × 10⁵ m/s. With one relaxation time, the current's spin polarisation is 42%, in favour of the majority spin.", "The remaining notes are on the crystal's structure and ground state.", "DFT often gives a metal weak moments that the real one lacks, so this one's may not be real."]}, "run_times": {"this_property": ["r²SCAN single point with band energies (6 atoms, 1,300 k-points, bands at 98 k-points, spin-polarised): 49 s on 4 vCPUs (AMD EPYC).", "r²SCAN single point with band energies, 4 runs (6 atoms, 1,300 k-points, spin-polarised): from 17 s (bands at 189 k-points) to 27 s (bands at 520 k-points) on 16 vCPUs (AMD EPYC), summing to 92 s.", "BoltzTraP2, band interpolation and Boltzmann transport, 3 runs (6 atoms, 12 bands): from 12 s (189 irreducible k-points) to 13 s (520 irreducible k-points) on 4 vCPUs (Intel Xeon), summing to 38 s.", "Together these used 30 vCPU-minutes."]}}